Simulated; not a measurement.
{"formula": "Ni5Al3", "space_group": "Cmmm", "property": "shifts of the vibrations at Γ with pressure", "method": {"name": "harmonic modes at Γ, from force constants by perturbation theory in r²SCAN, in cells with 2% less and more volume, with the shape and atoms relaxed", "program": "The DFT code, with our own scripts for the modes and their slopes", "known_error": "In our only test on a metal, Sb, the slope was nearly twice the measured one, while in 14 insulators without moments, half of 62 measured slopes, all under 10 cm⁻¹ per GPa, were met within 0.4."}, "notes": ["A Grüneisen parameter is −d ln ν/d ln V, and a slope is that times the frequency over the bulk modulus, both at zero pressure and 0 K.", "In our tests, two codes' Grüneisen parameters differed by up to 0.15 for lines above 170 cm⁻¹, and mostly by up to 0.4 for those from 90 to 150, and none under 90 was compared. For a line near 90 cm⁻¹ that pressure softens fast, they were −5.9 and −4.4.", "The k-points can move a metal's low modes far: in our tests a denser mesh raised one by half in one metal, and made a large imaginary one real in another."], "caution": "Some of these results are doubtful; see the notes after them.", "values": {"highest_mode_slope_cm-1_per_GPa": 3.5, "highest_mode_gruneisen_parameter": 1.62, "least_gruneisen_parameter_of_modes_from_50_cm-1": 1.2, "modes": [{"frequency_cm-1": 126, "symmetry": "B2u", "allowed_in": "infrared", "gruneisen_parameter": 1.2, "slope_cm-1_per_GPa": 0.8, "kinetic_energy_and_motion": "Ni 90%"}, {"frequency_cm-1": 141, "symmetry": "B3u", "allowed_in": "infrared", "gruneisen_parameter": 1.6, "slope_cm-1_per_GPa": 1.2, "kinetic_energy_and_motion": "Ni 89%"}, {"frequency_cm-1": 158, "symmetry": "B1g", "allowed_in": "Raman", "gruneisen_parameter": 1.5, "slope_cm-1_per_GPa": 1.3, "kinetic_energy_and_motion": "Ni 81%, Al 19%"}, {"frequency_cm-1": 168, "symmetry": "Ag", "allowed_in": "Raman", "gruneisen_parameter": 1.4, "slope_cm-1_per_GPa": 1.3, "kinetic_energy_and_motion": "Ni 82%, Al 18%"}, {"frequency_cm-1": 190, "symmetry": "Au", "allowed_in": "neither Raman nor infrared", "gruneisen_parameter": 2.23, "slope_cm-1_per_GPa": 2.3, "kinetic_energy_and_motion": "Ni 100%"}, {"frequency_cm-1": 196, "symmetry": "B1u", "allowed_in": "infrared", "gruneisen_parameter": 2.07, "slope_cm-1_per_GPa": 2.1, "kinetic_energy_and_motion": "Ni 87%"}, {"frequency_cm-1": 207, "symmetry": "B2g", "allowed_in": "Raman", "gruneisen_parameter": 2.02, "slope_cm-1_per_GPa": 2.2, "kinetic_energy_and_motion": "Ni 100%"}, {"frequency_cm-1": 209, "symmetry": "B2u", "allowed_in": "infrared", "gruneisen_parameter": 1.73, "slope_cm-1_per_GPa": 1.9, "kinetic_energy_and_motion": "Ni 89%"}, {"frequency_cm-1": 212, "symmetry": "B1u", "allowed_in": "infrared", "gruneisen_parameter": 1.74, "slope_cm-1_per_GPa": 2.0, "kinetic_energy_and_motion": "Ni 94%"}, {"frequency_cm-1": 216, "symmetry": "B3u", "allowed_in": "infrared", "gruneisen_parameter": 1.83, "slope_cm-1_per_GPa": 2.1, "kinetic_energy_and_motion": "Ni 98%"}, {"frequency_cm-1": 242, "symmetry": "B3u", "allowed_in": "infrared", "gruneisen_parameter": 1.98, "slope_cm-1_per_GPa": 2.5, "kinetic_energy_and_motion": "Ni 81%, Al 19%"}, {"frequency_cm-1": 266, "symmetry": "B2u", "allowed_in": "infrared", "gruneisen_parameter": 1.95, "slope_cm-1_per_GPa": 2.8, "kinetic_energy_and_motion": "Ni 79%, Al 21%"}, {"frequency_cm-1": 298, "symmetry": "B2u", "allowed_in": "infrared", "gruneisen_parameter": 1.91, "slope_cm-1_per_GPa": 3.0, "kinetic_energy_and_motion": "Al 59%, Ni 41%"}, {"frequency_cm-1": 319, "symmetry": "B3u", "allowed_in": "infrared", "gruneisen_parameter": 1.89, "slope_cm-1_per_GPa": 3.2, "kinetic_energy_and_motion": "Al 74%, Ni 26%"}, {"frequency_cm-1": 326, "symmetry": "B3g", "allowed_in": "Raman", "gruneisen_parameter": 1.63, "slope_cm-1_per_GPa": 2.8, "kinetic_energy_and_motion": "Al 100%"}, {"frequency_cm-1": 330, "symmetry": "B1u", "allowed_in": "infrared", "gruneisen_parameter": 1.77, "slope_cm-1_per_GPa": 3.1, "kinetic_energy_and_motion": "Al 76%, Ni 24%"}, {"frequency_cm-1": 332, "symmetry": "B1g", "allowed_in": "Raman", "gruneisen_parameter": 1.91, "slope_cm-1_per_GPa": 3.4, "kinetic_energy_and_motion": "Al 81%, Ni 19%"}, {"frequency_cm-1": 335, "symmetry": "Ag", "allowed_in": "Raman", "gruneisen_parameter": 1.86, "slope_cm-1_per_GPa": 3.3, "kinetic_energy_and_motion": "Al 82%, Ni 18%"}, {"frequency_cm-1": 354, "symmetry": "B3u", "allowed_in": "infrared", "gruneisen_parameter": 1.84, "slope_cm-1_per_GPa": 3.5, "kinetic_energy_and_motion": "Al 73%, Ni 27%"}, {"frequency_cm-1": 360, "symmetry": "B2u", "allowed_in": "infrared", "gruneisen_parameter": 1.94, "slope_cm-1_per_GPa": 3.7, "kinetic_energy_and_motion": "Al 79%, Ni 21%"}, {"frequency_cm-1": 409, "symmetry": "B1u", "allowed_in": "infrared", "gruneisen_parameter": 1.62, "slope_cm-1_per_GPa": 3.5, "kinetic_energy_and_motion": "Al 83%, Ni 17%"}], "bulk_modulus_GPa": 188, "percent_change_of_axes_for_1_percent_of_volume": {"a": 0.35, "b": 0.32, "c": 0.33}}, "structure": {"cell": {"a": 6.584, "b": 7.398, "c": 3.725}, "sites": [["Ni", "2a", 0, 0, 0], ["Ni", "4e", 0.25, 0.25, 0], ["Ni", "4h", 0.2762, 0, 0.5], ["Al", "2b", 0.5, 0, 0], ["Al", "4j", 0, 0.2209, 0.5]], "relaxed_in": "r²SCAN", "starting_structure": "a calculated one from the Materials Project"}, "ground_state": {"method": "r²SCAN", "program": "dft", "energy_above_hull_meV_per_atom": 0, "magnetic_order": "none"}, "notes_on_the_results": {"notes": ["If it's really a metal, free electrons largely hide the infrared lines.", "A separate calculation of its harmonic spectrum, by frozen waves, found no imaginary mode at its own wavevectors."]}, "run_times": {"this_property": ["r²SCAN relaxation in a fixed cell, 6 runs (8 atoms, 1,000 k-points): from 8 s (1 step) to 24 s (4 steps) on 16 vCPUs (AMD EPYC), summing to 80 s.", "r²SCAN DFPT Γ-point phonons with their ground state, 3 runs (8 atoms, 1,000 k-points): 9.7 to 15 min each on 16 vCPUs (AMD EPYC), summing to 37 min.", "Together these used 10 vCPU-hours."]}}